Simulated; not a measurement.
{"formula": "CsCuNpS3", "space_group": "Cmcm", "property": "Mössbauer parameters", "of": {"nucleus": "237Np"}, "method": {"name": "r²SCAN+rVV10", "program": "dft", "known_error": "In our tests its isomer shifts missed 6 measured ones by 6 mm/s on average, of a range of 92."}, "notes": ["The parameters are for atoms at rest. They are calculated with harder PAW data than usual. Velocities are for the γ ray of 59.54 keV. The coupling is eQVzz, for the ground level's tabulated quadrupole moment Q of +3886 mb (Stone, IAEA, INDC(NDS)-0833, 2021).", "The isomer shift is against NpAl₂, from the density at the nucleus by a straight line that is fitted to the measured shifts of 6 sites. So few sites, of which only one is in a metal, make the known error itself unsure. The one of Np(VI) was missed by 16 mm/s when it was left out of the fit. We haven't compared this nucleus's calculated couplings with measured ones.", "Spin–orbit coupling is left out, which can move the gradients at and beside Np. In our tests it moved some heavy elements' by next to nothing, and Bi's in Bi₂Se₃ by over half.", "The gradients are those of the magnetic state, whose order, uneven filling of the orbitals or slight distortion can give a site a gradient or an asymmetry that the structure's symmetry forbids.", "The remaining notes are on the crystal's structure and ground state.", "A partly filled 5f shell has several states in r²SCAN, and a calculation can end in one that is up to 0.1 eV per atom above the lowest, with another gap and another ranking of the magnetic orders.", "The ground state's moments on neptunium are the spins alone, without the orbital moments that spin–orbit coupling brings. The real moments on neptunium, and their order, may be quite different, or they may vanish.", "r²SCAN puts the filled 5f levels of neptunium too high and the empty ones too low, so the real gap may be much wider than r²SCAN's.", "r²SCAN+rVV10 can choose the wrong magnetic order, or give one to a crystal that really has none."], "caution": "The crystal's structure or ground state is in some doubt; see the notes after the results.", "values": {"sites": {"Np": {"isomer_shift_mm_per_s": 0, "quadrupole_coupling_mm_per_s": null}}}, "structure": {"cell": {"a": 3.984, "b": 15.132, "c": 10.293}, "sites": [["Cs", "4c", 0, 0.2602, 0.25], ["Cu", "4c", 0, 0.5354, 0.25], ["Np", "4a", 0, 0, 0], ["S", "4c", 0, 0.9489, 0.25], ["S", "8f", 0, 0.3856, 0.5598]], "relaxed_in": "r²SCAN+rVV10", "starting_structure": "a measured one from the Crystallography Open Database"}, "ground_state": {"method": "r²SCAN+rVV10", "program": "dft", "energy_above_hull_meV_per_atom": 0, "magnetic_order": "ferromagnetic", "kind_of_order_is_decided_in_this_method": false}, "notes_on_the_results": {"notes": ["At Np the calculation gives a quadrupole coupling eQVzz of +25.09 mm/s, from Vzz = +12.8 at 45° to its shortest bond (to S) and η = 0.76, with Vzz in 10²¹ V/m².", "No quadrupole coupling is given as a value, since the f shell may be partly filled, and this calculation can't be relied on for which of its orbitals are filled.", "No hyperfine field is given, since at Np it usually comes mostly from the 5f electrons' orbital moment, which needs spin–orbit coupling.", "The remaining notes are on the crystal's structure and ground state.", "The magnetic order is undecided, since the states that were compared may fill their orbitals differently."]}, "run_times": {"this_property": ["r²SCAN+rVV10 single point with electric field gradients (12 atoms, 120 k-points, spin-polarised, 800 eV cutoff): 7.2 min on 16 vCPUs (AMD EPYC)."]}}